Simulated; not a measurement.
{"formula": "SrAuIn", "space_group": "Pnma", "property": "Bader charges", "method": {"name": "r²SCAN, with Bader's analysis of the density", "program": "our DFT code", "known_error": "In our tests on over 100 crystals, our DFT code's and VASP's mean charges of an element differed by 0.01 e in the median, and by about 0.3 e at most, in perchlorates, where our DFT code's match a calculation with all the electrons."}, "notes": ["A Bader charge is not an oxidation state: in a salt it's usually smaller, and in an alloy it also counts how the atoms share the space.", "Our own script averages the atoms' charges, and gives any maximum of the density on a bond between two like atoms of a non-metal or metalloid to those atoms.", "Electrons between the atoms, as in an electride, count as an atom's unless the density has a maximum there.", "The values leave out spin–orbit coupling."], "structure": {"cell": {"a": 7.728, "b": 4.798, "c": 8.504}, "sites": [["Sr", "4c", 0.0256, 0.25, 0.1831], ["Au", "4c", 0.2834, 0.25, 0.884], ["In", "4c", 0.1548, 0.25, 0.5663]], "relaxed_in": "r²SCAN", "starting_structure": "a calculated one from the Materials Project"}, "values": {"mean_charges_e": {"Sr": 1.38, "Au": -1.39, "In": 0.01}, "mean_basin_volumes_Å3": {"Sr": 19.9, "Au": 32.7, "In": 26.2}}, "ground_state": {"method": "r²SCAN", "program": "our DFT code", "energy_above_hull_meV_per_atom": 0, "magnetic_order": "none"}, "run_times": {"this_property": ["Our DFT code, r²SCAN single point with Bader charges (12 atoms, 300 k-points): 15 s on 16 vCPUs (AMD EPYC)."]}}